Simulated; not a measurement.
{"formula": "SmCuSn", "space_group": "P6_3mc", "property": "surface energy and work function", "of": {"face": "(1 0 -1 2)", "terminations": ["half a plane of Cu, with Sn at 0.46 Å and 2 Sm at 0.81 Å beneath it as cut", "half a plane of Cu, with Sn at 1.35 Å beneath it as cut"]}, "method": {"name": "r²SCAN on a slab", "program": "our DFT code", "known_error": "In our r²SCAN tests, work functions were 0.2 eV too low on average and up to 0.7 (37 faces of 16 crystals), and five elements' mean surface energies within 21% of measurement; compounds' are untested."}, "notes": ["The surface stress is rough: in our test on one face of a metal, it went from 0.8 to 1.9 N/m with the mesh and the thickness.", "The cut leaves half of one plane on each side, and a face that ends in a whole plane can have very different values.", "The cut breaks 14.1 Sm–Cu (2.97 to 3.54 Å), 12.1 Sm–Sn (3.15 to 3.31 Å), 8.1 Cu–Sn (2.70 to 3.11 Å) and 4.0 Sm–Sm (3.75 Å) bonds per nm², for the two new faces together.", "The slab's two sides differ, so its energy and stress are their means, and any pair of numbers is in the order of the terminations.", "The slab is bare and stoichiometric. A learned potential (PET-OMat) chose its cut and starting positions, from which r²SCAN relaxed it, with its middle held. A reconstruction may have been missed, and no other thickness was tried.", "The values leave out spin–orbit coupling.", "The remaining notes are on the crystal's structure and ground state.", "Sm is calculated as trivalent, with its 4f electrons held in the core, so their moment and levels are left out. Its PAW file is pslibrary's, regenerated with an added f projector that was set by agreement with VASP.", "The ground state's values with spin–orbit coupling are our DFT code's without it, plus the changes that VASP finds in r²SCAN, since our DFT code can't add it with our PAW files that hold 4f electrons in the core."], "caution": "Some of these results are doubtful; see the notes after them.", "values": {"mean_surface_energy_J_per_m2": 1.19, "work_function_eV": [3.41, 3.95], "mean_tensile_surface_stress_averaged_over_directions_N_per_m": 0.7, "outer_atoms_move_out_from_slab_middle_A": [{"Cu": -0.88}, {"Cu": -0.63}]}, "structure": {"cell": {"a": 4.553, "c": 7.491}, "sites": [["Sm", "2a", 0, 0, 0], ["Cu", "2b", "1/3", "2/3", 0.1835], ["Sn", "2b", "1/3", "2/3", 0.7686]], "relaxed_in": "r²SCAN", "starting_structure": "a calculated one from the Materials Project", "slab": {"atoms": 60, "thickness_A": 13.6, "surface_cell": {"a": 9.11, "b": 10.88, "gamma": 90.0}}}, "ground_state": {"method": "r²SCAN", "program": "our DFT code", "energy_above_hull_meV_per_atom": 12, "magnetic_order_without_4f_moments": "none"}, "notes_on_the_results": {"notes": ["Relaxing moves Cu atoms by up to 1.1 Å, so the values are of a face that has rearranged, and may no longer end as it was cut.", "Another cut of this face gives 1.14 J/m², as the mean of its two sides.", "The remaining notes are on the crystal's structure and ground state.", "The crystal lies 12 meV per atom above another structure of this formula, one built by analogy with a form of SmAuSn, in space group F-43m."]}, "run_times": {"this_property": ["The learned potential PET-OMat, first guess at the structure, which DFT may not use (6 atoms): 7 s on 4 vCPUs (Intel Xeon).", "The learned potential PET-OMat, screening and relaxations of candidate slabs, 3 runs (at most 112 atoms): from 36 s (1 face) to 4.2 min (12 faces) on 16 vCPUs (AMD EPYC), summing to 6.2 min.", "Our DFT code, r²SCAN relaxation in a fixed cell, 6 runs (cell with vacuum): from 20 s (12 atoms, 64 k-points, 5 steps) to 2.5 min (60 atoms, 16 k-points, 6 steps) on 16 vCPUs (AMD EPYC), summing to 7.3 min.", "Our DFT code, r²SCAN single point, 6 runs: from 23 s (6 atoms, 1,296 k-points) to 5.9 min (12 atoms, 720 k-points) on 4 vCPUs, summing to 13 min.", "Our DFT code, r²SCAN single point, 5 runs: from 37 s (12 atoms, 756 k-points) to 5.3 min (60 atoms, 30 k-points, cell with vacuum) on 16 vCPUs (AMD EPYC), summing to 8.8 min.", "Together these used 6.8 vCPU-hours.", "These runs were for 6 cuts of its faces together."]}}